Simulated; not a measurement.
{"formula": "Sc4BiSb2Se", "space_group": "P2/m", "property": "Bader charges", "method": {"name": "r²SCAN, with Bader's analysis of the density", "program": "our DFT code", "known_error": "In our tests on over 100 crystals, our DFT code's and VASP's mean charges of an element differed by 0.01 e in the median, and by about 0.3 e at most, in perchlorates, where our DFT code's match a calculation with all the electrons."}, "notes": ["A Bader charge is not an oxidation state: in a salt it's usually smaller, and in an alloy it also counts how the atoms share the space.", "Our own script averages the atoms' charges, and gives any maximum of the density on a bond between two like atoms of a non-metal or metalloid to those atoms.", "Electrons between the atoms, as in an electride, count as an atom's unless the density has a maximum there.", "The values leave out spin–orbit coupling."], "values": {"mean_charges_e": {"Sc": 1.58, "Bi": -1.55, "Sb": -1.66, "Se": -1.48}, "mean_basin_volumes_Å3": {"Sc": 12.3, "Bi": 39.0, "Sb": 38.2, "Se": 32.8}}, "structure": {"cell": {"a": 7.125, "b": 4.111, "c": 7.134, "beta": 109.38}, "sites": [["Sc", "2m", 0.2473, 0, 0.7426], ["Sc", "2n", 0.2513, 0.5, 0.2582], ["Bi", "1a", 0, 0, 0], ["Sb", "1e", 0.5, 0.5, 0], ["Sb", "1g", 0.5, 0, 0.5], ["Se", "1f", 0, 0.5, 0.5]], "relaxed_in": "r²SCAN", "starting_structure": "a calculated one from the Alexandria database"}, "ground_state": {"method": "r²SCAN", "program": "our DFT code", "energy_above_hull_meV_per_atom": 33, "magnetic_order": "none"}, "run_times": {"this_property": ["Our DFT code, r²SCAN single point with Bader charges (8 atoms, 420 k-points): 9 s on 16 vCPUs (AMD EPYC)."]}}